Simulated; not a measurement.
{"formula": "Ba2LaWO6", "space_group": "C2/m", "property": "relaxed structure and formation energy", "method": {"name": "r²SCAN+U (U = 3 eV on W)", "program": "dft", "known_error": "On oxides and halides with a U in our tests, it missed measured formation enthalpies by 0.03 eV per atom and volumes by 1% on average. Its competing phases and elements may have used any of our builds. Put on one zero, their energies agreed within 0.13 meV per atom in nine of ten, but about one magnetic run in fifty ended in another state."}, "notes": ["A learned potential took the relaxation's first steps, and DFT finished it. No distortion of lower symmetry was looked for, except any that an order of spins or orbitals brings, so the crystal may be unstable against one.", "The values with spin–orbit coupling rest on a further run, with no atom moved and the spins started along c. All the others leave it out.", "The hull is built from a list of measured and predicted phases of these elements, in the same method. Most of those were relaxed by a learned potential and then loosely by DFT, which in a few left the potential's cell as it was.", "The energies of the metals with a U, and of O₂, F₂ and Cl₂, each have a shift that is fitted to measured formation enthalpies.", "A label such as O1 counts that element's sites, in the structure's order.", "The formation energy is relative to bcc Ba, double hcp La, W's fitted energy and O₂'s fitted energy.", "Its gap is called direct or indirect in the zone of the magnetic cell, which is twice as large as the crystal's primitive cell and folds its bands.", "The formation energy isn't corrected for spin–orbit coupling.", "The gap in r²SCAN+U may be too narrow, but a U on Mo or W can also open a gap in a crystal that is really a metal.", "The magnetic orders were compared without spin–orbit coupling, which is strong on W, and can change which is lowest.", "r²SCAN+U can choose the wrong magnetic order, or give one to a crystal that really has none.", "A U can give moments to a compound with one d electron that really has none, as it does the metal SrVO₃, and VO₂, whose ions really pair."], "caution": "Some of these results are doubtful; see the notes after them.", "structure": {"cell": {"a": 10.447, "b": 6.116, "c": 6.171, "beta": 125.48}, "sites": [["Ba", "4i", 0.2473, 0, 0.7378], ["La", "2a", 0, 0, 0], ["W", "2d", 0, 0.5, 0.5], ["O", "4i", 0.2801, 0, 0.2124], ["O", "8j", 0.038, 0.2669, 0.3101]], "relaxed_in": "r²SCAN+U (U = 3 eV on W)", "before_relaxation": {"source": "a calculated one from the Alexandria database", "space_group": "C2/m", "cell": {"a": 10.588, "b": 6.183, "c": 6.231, "beta": 125.49}, "sites": [["Ba", "4i", 0.2476, 0, 0.7381], ["La", "2a", 0, 0, 0], ["W", "2d", 0, 0.5, 0.5], ["O", "4i", 0.2775, 0, 0.2101], ["O", "8j", 0.0378, 0.2656, 0.3078]]}}, "values": {"formation_energy_eV_per_atom": -3.062, "energy_above_hull_meV_per_atom": 29, "band_gap_eV": 1.19, "gap_is_direct": false, "least_direct_gap_eV": 1.25, "density_g_per_cm3": 7.17, "volume_Å3_per_atom": 16.05, "magnetic_order": "antiferromagnetic", "kind_of_order_is_decided_in_this_method": true, "net_moment_μB_per_formula_unit": 0.0, "band_gap_with_spin_orbit_eV": 1.19, "dimensions_of_bonding": 3, "is_polar": false, "nearest_neighbours_Å": {"W–O": 1.92, "La–O": 2.37, "Ba–O": 2.74}, "neighbours": {"Ba": "12 O at 2.74 to 3.45 Å [distorted BaO₁₂ cuboctahedron]", "La": "6 O (4 at 2.37 and 2 at 2.41 Å) [LaO₆ octahedron]", "W": "6 O (2 at 1.92 and 4 at 2.03 Å) [WO₆ octahedron]", "O1": "1 W at 1.92 Å, 1 La at 2.41 Å and 3 Ba (1 at 2.74 and 2 at 3.10 Å)", "O2": "1 W at 2.03 Å, 1 La at 2.37 Å and 4 Ba (2 at 2.78 to 2.81 and 2 at 3.26 to 3.36 Å)"}, "shortest_distances_of_other_pairs_Å": {"Ba–W": 3.69, "Ba–La": 3.71}, "lowest_mixture_of_other_formulas": [{"formula": "Ba2WO5", "space_group": "Pnma", "share_of_atoms": 0.4, "formation_energy_eV_per_atom": -2.924, "structure_is_from": "the Materials Project"}, {"formula": "Ba3WO6", "space_group": "P1", "share_of_atoms": 0.333, "formation_energy_eV_per_atom": -2.936, "structure_is_by_analogy": true}, {"formula": "La2O3", "space_group": "P-3m1", "share_of_atoms": 0.25, "formation_energy_eV_per_atom": -3.771, "structure_is_from": "the Materials Project"}, {"formula": "W", "share_of_atoms": 0.017}], "energy_above_that_mixture_meV_per_atom": 29}, "notes_on_the_results": {"notes": ["Through its 12 O, Ba shares faces with 6 Ba, 4 La and 4 W, and corners with 12 Ba. Through its 6 O, La shares faces with 8 Ba, and corners with 6 W. Through its 6 O, W shares faces with 8 Ba, and corners with 6 La.", "Another structure of this formula, one from the Materials Project in space group P-1, lies 1 meV per atom above the crystal, which counts as a tie, and has nearly the same volume.", "The lowest calculated mixture of competing phases rests on the fitted energy of W, with which that metal's compounds are usually off by 0.1 eV for each of its atoms, and seldom by over 0.3. Alloys and other metal-rich compounds of W are left out in r²SCAN+U, and one of them might lower the mixture.", "Occupations of the d shells' natural orbitals, out of 1 for each spin, with U = 3 eV on W: W, majority 0.96, 0.39, 0.36, 0.29 × 2 and minority 0.37, 0.36, 0.26 × 2, 0.22.", "The electrons with a U may settle in several states, and this is the lowest that a search found in this cell."]}, "run_times": {"relaxation_and_ground_state": ["The learned potential PET-MAD, first guess at the structure, which DFT may not use (10 atoms): 11 s on 4 vCPUs (AMD EPYC).", "r²SCAN+U single point, 15 runs: from 10 s (10 atoms, 60 k-points, light settings) to 56 s (10 atoms, 4×4×4 k-mesh, spin-polarised) on 4 vCPUs (AMD EPYC), summing to 5.8 min.", "r²SCAN+U single point, 14 runs (spin-polarised): from 8 s (20 atoms, 30 k-points, light settings) to 30 s (20 atoms, 108 k-points) on 16 vCPUs (AMD EPYC), summing to 3.9 min.", "r²SCAN+U search for the lowest filling of the orbitals, 3 runs (spin-polarised, light settings): from 42 s (20 atoms, 8 k-points) to 2.5 min (10 atoms, 3×3×3 k-mesh) on 4 vCPUs (AMD EPYC), summing to 4.5 min.", "r²SCAN+U relaxation, 8 runs (spin-polarised): from 13 s (10 atoms, 4×4×4 k-mesh, 5 steps) to 50 s (20 atoms, 32 k-points, 17 steps) on 16 vCPUs (AMD EPYC), summing to 3.4 min.", "r²SCAN+U single point with band energies, 3 runs (20 atoms, spin-polarised): from 11 s (24 k-points, bands at 13 k-points) to 45 s (108 k-points, bands at 133 k-points) on 16 vCPUs (AMD EPYC), summing to 85 s.", "r²SCAN+U+SOC single point with band energies (20 atoms, 24 k-points, bands at 13 k-points): 2.1 min on 16 vCPUs (AMD EPYC).", "Together these used 3.6 vCPU-hours."]}}